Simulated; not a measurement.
{"formula": "CaTa2O6", "space_group": "P-31m", "property": "large polarons", "method": {"name": "r²SCAN, by Fröhlich's model and Feynman's solution of it, from the band masses, the Born charges and the vibrations at Γ", "program": "dft", "known_error": "In our tests on six simple semiconductors and halides, the electrons' coupling lay within 20% of the value that follows from measurements in five (listed by Devreese, arXiv:cond-mat/0004497) and was half of it in CuCl (whose measured phonon we took from memory), and holes, edges of d or f bands and compounds of Pb, Bi or Po weren't tested."}, "notes": ["Spin–orbit coupling is left out. Where an edge is made of the levels of Ta, other than s levels, it can change that carrier's mass severalfold, and the other values change with the mass.", "Masses are in electron masses, at the polar phonons' energy from each band edge, and α is the Fröhlich coupling. The model leaves out short-range forces, which can trap a carrier whatever its α.", "Here k is in the reciprocal vectors of the cell that is given.", "The remaining notes are on the crystal's structure and ground state.", "In a wide-gap oxide of Ti, V, Nb, Ta, Mo or W, the gap in r²SCAN is typically 0 to 15% below the measured edge of absorption, by our tests."], "caution": "Some of these results are doubtful; see the notes after them.", "structure": {"cell": {"a": 5.277, "c": 4.96}, "sites": [["Ca", "1a", 0, 0, 0], ["Ta", "2d", "1/3", "2/3", 0.5], ["O", "6k", 0.37, 0, 0.283]], "relaxed_in": "r²SCAN", "starting_structure": "a calculated one from the Alexandria database"}, "values": {"electron_frohlich_coupling": null, "electron_polaron_binding_meV": null, "electron_polaron_mass_m_e": null, "hole_frohlich_coupling": null, "hole_polaron_binding_meV": null, "hole_polaron_mass_m_e": null, "mean_longitudinal_polar_phonon_meV": null}, "ground_state": {"method": "r²SCAN", "program": "dft", "energy_above_hull_meV_per_atom": 46, "magnetic_order": "none"}, "notes_on_the_results": {"notes": ["A vibration at Γ is imaginary, at 30i cm⁻¹, so the crystal would distort. That vibration's kinetic energy is 100% Ta.", "ε∞ is 3.97. What follows is for the undistorted crystal, and leaves out any vibration that stays imaginary with the long wave's own field. By the others, 1/ε∞ − 1/ε₀, as a mean over directions, is 0.199. The longitudinal polar modes that screen most lie between 43 and 90 meV. Of all this, only ε∞ counts as a value.", "Electrons, at M: the conductivity mass is 1.7, and α uses ⟨√m⟩² = 1.7. Summed over the polar modes, α is 3.53, and with a mean phonon of 77 meV the length √(ħ/2mω) is 5.4 Å. The polaron is bound by 284 meV, and its mass is 3.7. So heavy a carrier, with so short a length, may really be a small polaron, which this model doesn't describe. Another valley at a point near k = (0.36, 0.29, 0.39), 0.13 eV further from the gap, is left out. None of these numbers for the electrons counts as a value, since the crystal would distort.", "Holes, at a point near k = (0.37, 0, 0): the conductivity mass is 2.7, and α uses ⟨√m⟩² = 3.2. Summed over the polar modes, α is 4.77, and with a mean phonon of 78 meV the length √(ħ/2mω) is 3.9 Å. The polaron is bound by 398 meV, and its mass is 12. By direction and band, the masses run from about 1.9 to 7.4 or more, so one mass stands for them only roughly. So heavy a carrier, with so short a length, may really be a small polaron, which this model doesn't describe. Another valley at A, 0.08 eV further from the gap, is left out. None of these numbers for the holes counts as a value, since the crystal would distort.", "The remaining notes are on the crystal's structure and ground state.", "The crystal lies 46 meV per atom above another structure of this formula, a measured one (COD 9012587) in space group Pnma."]}, "run_times": {"this_property": ["r²SCAN DFPT Γ-point phonons, permittivity and Born charges with their ground state (9 atoms, 96 k-points, further k-points of its own for the field's response): 11 s on 16 vCPUs (AMD EPYC).", "r²SCAN single point with band energies, 8 runs (9 atoms, 96 k-points): from 8 s (bands at 9 k-points) to 20 s (bands at 203 k-points) on 4 vCPUs (Intel Xeon), summing to 94 s.", "Together these used 9.2 vCPU-minutes."]}}